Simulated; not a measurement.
{"formula": "AgCoO2", "space_group": "P6_3/mmc", "property": "point defect", "of": {"defect": "Sr on Ag's site", "site": ["Ag", "2a", 0, 0, 0]}, "method": {"name": "r²SCAN supercell at one k-point, searched from several starting structures in PBEsol, corrected for its size, and set against HSE06's band edges", "program": "VASP 6.6.1, with our DFT code for the band edges and the permittivity, and pydefect 0.10.1 for the correction"}, "notes": ["O₂ is taken as no richer than at 1000 K and 1 bar, and all else is at 0 K.", "Only the nearest neighbours are listed, so longer bonds may be left out. The host's Co may turn high-spin beside a defect, which wasn't sought, so lower states may have been missed. HSE06 may make the gap of a non-magnetic compound of Co far too wide, as it does pyrite's by over 1 eV, so levels may lie nearer one edge or both than is given. The edges' error also passes into the formation energies of charged states, and of those with a shallow or localised carrier.", "The remaining notes are on the crystal's structure and ground state.", "r²SCAN puts Cu's and Ag's filled d levels too high, so such a compound's gap is typically 0.8 to 1.5 eV too narrow, and can close."], "caution": "Some of these results are doubtful; see the notes after them.", "values": {"host_band_gap_eV": 2.76, "stable_charges": [1, 0], "further_charges_may_be_stable": true, "transition_levels": [{"charges": "+1/0", "above_valence_band_eV": null, "below_conduction_band_eV": null}], "formation_energy_with_fermi_level_at_valence_band_top_eV": {"+1": 2.05, "0": null}, "formation_energy_with_fermi_level_in_mid_gap_eV": 3.42, "growth_for_these_energies": {"favours_the_defect": "most", "chemical_potentials_from_elements_at_0_K_eV": {"Sr": -5.4, "Ag": 0.0}, "in_equilibrium_with": ["elemental Ag", "solid SrCo₃O₆ (structure by analogy)"]}}, "structure": {"cell": {"a": 2.859, "c": 24.565}, "sites": [["Ag", "2a", 0, 0, 0], ["Ag", "2c", "1/3", "2/3", 0.25], ["Co", "4f", "1/3", "2/3", 0.625], ["O", "4e", 0, 0, 0.0861], ["O", "4f", "1/3", "2/3", 0.1639]], "relaxed_in": "r²SCAN", "starting_structure": "a calculated one from the Materials Project"}, "ground_state": {"method": "r²SCAN", "program": "our DFT code", "energy_above_hull_meV_per_atom": 0, "magnetic_order": "none"}, "notes_on_the_results": {"notes": ["Charges from +1 to −1 were calculated, in a supercell of 144 atoms whose images lie 8.6 Å apart. There, at one mean-value k-point, away from Γ, VASP relaxed eight defect structures with PBEsol, and then, with r²SCAN, the best at each charge that the defect held. A relaxation stops, often at its first step in the second functional, once it is predicted to gain under 4 meV more in the first or 8 meV in the second, and that gain is counted. One that runs out of steps may have up to 50 meV left. The size correction (after Kumagai and Oba) uses a static permittivity of 11.2 to 13.1 by axis. Of two sites it is on the one that is lowest at a charge of +1, by 0.01 eV in PBEsol. Its other charges were started only there, and on another site its levels may differ.", "Aligned by the mean electrostatic potential, HSE06's valence-band top lies 1.18 eV below r²SCAN's, and its conduction-band bottom 0.53 eV above r²SCAN's, whose gap is 1.04 eV with the supercell's settings. Unless it is said below, a deep level stays put while those edges move, so its depth changes by that edge's shift.", "At a charge of +1, it has 2 O at 2.25 Å, where Ag had 2 O at 2.12 Å.", "This method can miss carriers that trap themselves on low-spin Co in its oxides, so it may miss one on Co here, and a shallow level may in truth be deep. At a charge of −1 the extra electrons spread widely from each of the search's usual starting structures that settled in PBEsol, whose conduction band lies too low. So two distorted starting structures were relaxed again at a k-point where that band lies 0.44 eV higher. None gave a settled structure with those electrons localised in the gap. A DX centre isn't ruled out.", "At a charge of 0 no state was found that holds the electron tightly, but it may well trap itself on Co, so that charge's energy and levels aren't settled.", "These numbers aren't settled, and are only for information. With the Fermi level at the valence-band top, the formation energy came out at 4.75 eV at a charge of 0. Counted from the valence-band top, the runs put the level (+1/0) at 2.70 eV."], "on_the_method": {"known_error": "Twenty donors' levels were 0.15 eV from measured ones on average, but the seven deeper than 0.1 eV were 0.4 off and the worst 1.4; formation energies were 0.5 eV off for Schottky and Frenkel pairs, nearly all in halides, and a like calculation of neutral oxygen vacancies was 0.8 eV off."}}, "run_times": {"this_property": ["Our DFT code, r²SCAN single point (16 atoms, 64 k-points): 5 s on 4 vCPUs (AMD EPYC).", "Our DFT code, HSE06 single point with band energies (16 atoms, 200 k-points, bands at 4 k-points): 2.2 min on 16 vCPUs (Intel Xeon).", "Our DFT code, r²SCAN single point with band energies (16 atoms, 200 k-points, bands at 4 k-points): 9 s on 4 vCPUs (AMD EPYC).", "Our DFT code, r²SCAN DFPT Γ-point phonons, permittivity and Born charges with their ground state (16 atoms, 242 k-points, further k-points of its own for the field's response): 3.3 min on 16 vCPUs (Intel Xeon).", "pydefect, finite-size charge corrections, 8 runs: 2 s each on 4 vCPUs, summing to 16 s.", "Its runs, timed or not, include those on the perfect crystal, and any on an element, but not those behind its hull of competing phases."]}}